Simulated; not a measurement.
{"formula": "La8As4Se3S", "space_group": "R-3m", "property": "plasma frequency and Fermi velocity", "method": {"name": "r²SCAN+rVV10", "program": "The DFT code and BoltzTraP2 26.3.1", "known_error": "In our tests on 28 metals, its plasma frequencies missed the measured ones by 13% in the median and were mostly too high, most of all in the magnets Fe and FeSn, at 1.7 and 2.6 times the measured."}, "notes": ["BoltzTraP2 interpolated the bands from 7106 irreducible k-points. The sums over the Fermi surface are at 300 K, without spin–orbit coupling. The plasma frequency is Drude's, unscreened. All electrons are taken to have one mean free path λ, which isn't calculated. Correlations that make electrons heavier are left out."], "values": {"plasma_frequency_eV": 3.96, "rms_fermi_velocity_1e5_m_per_s": 6.73, "resistivity_times_mean_free_path_1e-16_ohm_m2": 21.9}, "structure": {"cell": {"a": 8.638, "c": 21.116}, "sites": [["La", "6c", 0, 0, 0.2526], ["La", "18h", 0.1647, 0.8353, 0.585], ["As", "3a", 0, 0, 0], ["As", "9e", 0.5, 0, 0], ["Se", "9d", 0.5, 0, 0.5], ["S", "3b", 0, 0, 0.5]], "relaxed_in": "r²SCAN+rVV10", "starting_structure": "a calculated one from the Alexandria database"}, "ground_state": {"method": "r²SCAN+rVV10", "program": "dft", "energy_above_hull_meV_per_atom": 4, "magnetic_order": "none"}, "notes_on_the_results": {"notes": ["On their own k-mesh, these sums have 0.38 states per eV and atom at the Fermi level.", "The resistivity times λ is 21.9 × 10⁻¹⁶ Ω m² in the ab plane and 21.8 along c, with a harmonic mean of 21.9."]}, "run_times": {"this_property": ["r²SCAN+rVV10 single point with band energies, 19 runs (16 atoms, 5×5×5 k-mesh): from 19 s (bands at 32 k-points) to 2.5 min (bands at 1,184 k-points) on 16 vCPUs (AMD EPYC), summing to 27 min.", "BoltzTraP2, band interpolation and Boltzmann transport, 6 runs (16 atoms, 6 bands): from 4 s (32 irreducible k-points) to 49 s (2,496 irreducible k-points) on 4 vCPUs (AMD EPYC), summing to 77 s.", "BoltzTraP2, band interpolation and Boltzmann transport (16 atoms, 6 bands, 7,106 irreducible k-points): 6.7 min on 32 vCPUs (AMD EPYC).", "Together these used 11 vCPU-hours."]}}